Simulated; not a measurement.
{"formula": "Sc4Ru2CuIn", "space_group": "R-3m", "property": "plasma frequency and Fermi velocity", "method": {"name": "r²SCAN", "program": "The DFT code and BoltzTraP2 26.3.1", "known_error": "In our tests on 28 metals, its plasma frequencies missed the measured ones by 13% in the median and were mostly too high, most of all in the magnets Fe and FeSn, at 1.7 and 2.6 times the measured."}, "notes": ["BoltzTraP2 interpolated the bands from 396 irreducible k-points. The sums over the Fermi surface are at 300 K, without spin–orbit coupling. The plasma frequency is Drude's, unscreened. All electrons are taken to have one mean free path λ, which isn't calculated. Correlations that make electrons heavier are left out."], "values": {"plasma_frequency_eV": 4.19, "rms_fermi_velocity_1e5_m_per_s": 4.62, "resistivity_times_mean_free_path_1e-16_ohm_m2": 13.9, "lowest_plasma_frequency_eV": 4.06, "highest_plasma_frequency_eV": 4.25, "resistivity_times_mean_free_path_along_best_axis_1e-16_ohm_m2": 13.4, "resistivity_times_mean_free_path_along_worst_axis_1e-16_ohm_m2": 14.9}, "structure": {"cell": {"a": 4.649, "c": 22.816}, "sites": [["Sc", "6c", 0, 0, 0.1187], ["Sc", "6c", 0, 0, 0.37], ["Ru", "6c", 0, 0, 0.249], ["Cu", "3a", 0, 0, 0], ["In", "3b", 0, 0, 0.5]], "relaxed_in": "r²SCAN", "starting_structure": "a calculated one from the Alexandria database"}, "ground_state": {"method": "r²SCAN", "program": "dft", "energy_above_hull_meV_per_atom": 85, "magnetic_order": "none"}, "notes_on_the_results": {"notes": ["The plasma frequency is 4.25 eV in the ab plane and 4.06 along c, with a root mean square of 4.19. On their own k-mesh, these sums have 0.56 states per eV and atom at the Fermi level.", "The resistivity times λ is 13.4 × 10⁻¹⁶ Ω m² in the ab plane and 14.9 along c, with a harmonic mean of 13.9."]}, "run_times": {"this_property": ["r²SCAN single point with band energies, 2 runs (8 atoms, 338 k-points): 33 s (bands at 58 k-points) and 45 s (bands at 144 k-points) on 4 vCPUs (Intel Xeon).", "r²SCAN single point with band energies, 3 runs (8 atoms, 338 k-points): from 15 s to 22 s (both of those: bands at 320 k-points) on 16 vCPUs (Intel Xeon), summing to 58 s.", "BoltzTraP2, band interpolation and Boltzmann transport, 3 runs (8 atoms, 4 bands): from 3 s (58 irreducible k-points) to 4 s (396 irreducible k-points) on 4 vCPUs (AMD EPYC), summing to 10 s.", "Together these used 21 vCPU-minutes."]}}